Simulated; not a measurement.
{"formula": "NbVWMo3", "space_group": "P2_1/m", "property": "electric field gradients and quadrupole couplings", "method": {"name": "r²SCAN", "program": "dft", "known_error": "In our tests on 74 crystals, 83 quadrupole couplings of various elements lay typically 10% from the measured ones, and within 25% four times in five, though small ones can be far off."}, "notes": ["The gradients are for atoms at rest. Vzz is the tensor's principal value of largest size. A coupling is the size of eQVzz/h, for the isotope's tabulated quadrupole moment Q (Stone, IAEA, INDC(NDS)-0833, 2021). A site's number counts its element's sites in the structure's order.", "Spin–orbit coupling is left out, which can move the gradients at and beside W. In our tests it moved some heavy elements' by next to nothing, and Bi's in Bi₂Se₃ by over half.", "We haven't compared a gradient at W with measurement, so the known error doesn't cover it."], "caution": "Some of these results are doubtful; see the notes after them.", "structure": {"cell": {"a": 7.032, "b": 3.148, "c": 8.935, "beta": 108.53}, "sites": [["Nb", "2e", 0.0007, 0.25, 0.1273], ["V", "2e", 0.6618, 0.25, 0.7882], ["W", "2e", 0.0001, 0.25, 0.6225], ["Mo", "2e", 0.3362, 0.25, 0.4585], ["Mo", "2e", 0.3403, 0.25, 0.9601], ["Mo", "2e", 0.6615, 0.25, 0.2922]], "relaxed_in": "r²SCAN", "starting_structure": "a calculated one from the Alexandria database"}, "values": {"sites": {"Nb": {"Vzz_1e21_V_per_m2": 1.04, "asymmetry": 0.23, "Vzz_axis": "at 36° to its shortest bond (to W)", "isotope": "93Nb", "quadrupole_coupling_size_MHz": 8.05, "highest_NQR_line_MHz": 1.34}, "V": {"Vzz_1e21_V_per_m2": 0.56, "asymmetry": 0.37, "isotope": "51V", "quadrupole_coupling_size_MHz": 0.708, "highest_NQR_line_MHz": 0.15}, "W": {"Vzz_1e21_V_per_m2": 1.71, "asymmetry": 0.77}, "Mo1": {"Vzz_1e21_V_per_m2": -1.32, "asymmetry": 0.03, "isotope": "95Mo", "quadrupole_coupling_size_MHz": 0.704, "highest_NQR_line_MHz": 0.211}, "Mo2": {"Vzz_1e21_V_per_m2": -1.78, "asymmetry": 0.4, "isotope": "95Mo", "quadrupole_coupling_size_MHz": 0.946, "highest_NQR_line_MHz": 0.275}, "Mo3": {"Vzz_1e21_V_per_m2": -1.28, "asymmetry": 0.01, "isotope": "95Mo", "quadrupole_coupling_size_MHz": 0.68, "highest_NQR_line_MHz": 0.204}}}, "ground_state": {"method": "r²SCAN", "program": "dft", "energy_above_hull_meV_per_atom": 49, "magnetic_order": "none"}, "notes_on_the_results": {"notes": ["At Nb, a coarser mesh of k-points changes the gradient by 24%.", "By Löwdin's projections, Nb's d orbitals hold 4.42 electrons, and dxy + dx²−y² − (dxz + dyz)/2 − dz² is −0.03, with z along the axis of Vzz. These counts move charge from anions to cations, so they compare only between sites with like neighbours, and to about 0.03 electron. A positive imbalance makes Vzz more positive, but uneven p orbitals, which aren't counted, often outweigh it.", "At V, W, Mo1, Mo2 and Mo3, a coarser mesh of k-points may change the gradient by up to a quarter, or by 0.04 × 10²¹ V/m² where it is small."]}, "run_times": {"this_property": ["r²SCAN single point with electric field gradients, 2 runs (12 atoms): 13 s (480 k-points) and 25 s (980 k-points) on 16 vCPUs (AMD EPYC).", "r²SCAN single point (12 atoms, 480 k-points): 23 s on 16 vCPUs (AMD EPYC).", "Together these used 16 vCPU-minutes."]}}